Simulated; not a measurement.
{"formula": "La2FeAl", "space_group": "Cm", "property": "orbital make-up of the electronic states", "method": {"name": "r²SCAN, with Löwdin's projections of the states", "program": "our DFT code", "known_error": "In our tests on 61 crystals, our DFT code and VASP agreed within 0.05 eV on a centre and 1 point on a share nine times in ten, but another choice of orbitals often changes a share by 10 to 60% of itself, and typically moves a centre by 0.1 eV, or by 0.3 for an early metal's d and 0.7 for a metal's p."}, "notes": ["Our DFT code projects the states on free atoms' orbitals, made orthogonal by Löwdin's method, and our own script averages over energy, so counts and shares are approximate.", "A shell's centre is the mean energy of the middle 80% of its filled states, over all its element's atoms, and its marks are the means around their 10% and 90% points. Its count includes its share of the bonds, so a formally empty shell has one too.", "Energies are from the Fermi level, and states are counted down to −12 eV, or −17 for La 5d and Al 3p. A shell may have gaps between its marks, so its centre is a mean and needn't be a level. Weight in a distant band can pull a mark far out, and the centre too.", "Densities of states are of both spins, and are converged to about 5%, except beside narrow peaks and in dips. Those at the Fermi level are averaged over about 0.1 eV, so beside a steep edge they take in its tail.", "The rest of the states lies in shells that aren't named, such as most elements' outer s, or in no orbital, as between the atoms. Most metals' empty p shells aren't projected on, so their neighbours' counts and shares take in part of that weight.", "The d shell of La is wide enough to take in part of the neighbours' states, so its weight in the filled states and at the Fermi level can be too high.", "The f shell of La is empty in the free atom, so its count is mixed in from other states, and its weight in the filled states and at the Fermi level depends much on the projection.", "The remaining notes are on the crystal's structure and ground state.", "r²SCAN puts the magnetic metals Cr, Fe and Co too low in energy beside many of their compounds, so one that has been made can seem unstable, most of all where that element is among its competing phases.", "r²SCAN can give a metal moments that are too large, or that the real one lacks, and can choose the wrong order."], "caution": "The crystal's structure or ground state is in some doubt; see the notes after the results.", "structure": {"cell": {"a": 8.334, "b": 3.625, "c": 7.726, "beta": 106.78}, "sites": [["La", "2a", 0, 0, 0], ["La", "2a", 0.1466, 0, 0.5516], ["Fe", "2a", 0.4744, 0, 0.2713], ["Al", "2a", 0.7743, 0, 0.2785]], "relaxed_in": "r²SCAN", "starting_structure": "a calculated one from the Alexandria database"}, "values": {"filled_shells": {"La 5d": {"electrons_per_atom": 2.3, "centre_eV": -1.39, "lower_mark_eV": -3.8, "upper_mark_eV": -0.3}, "La 4f": {"electrons_per_atom": 0.1, "centre_eV": -1.16, "lower_mark_eV": -2.9, "upper_mark_eV": -0.2}, "Fe 3d": {"electrons_per_atom": 6.9, "centre_eV": -1.69, "lower_mark_eV": -2.8, "upper_mark_eV": -0.5}, "Al 3p": {"electrons_per_atom": 2.1, "centre_eV": -2.02, "lower_mark_eV": -3.7, "upper_mark_eV": -0.6}}, "states_at_the_fermi_level_per_eV_per_atom": 0.47, "mean_states_per_eV_per_atom_in_ranges_from_the_fermi_level": {"−1.5 to 0 eV": 1.07, "−0.3 to 0 eV": 0.78, "0 to 0.3 eV": 0.51, "0 to 1.5 eV": 1.1}, "shares_at_the_fermi_level_percent": {"La 5d": 55, "Fe 3d": 15, "Al 3p": 10, "La 4f": 5, "the rest": 14}, "states_at_the_fermi_level_per_eV_per_atom_of_its_element": {"La 5d": 0.52, "La 4f": 0.048, "Fe 3d": 0.28, "Al 3p": 0.2}}, "ground_state": {"method": "r²SCAN", "program": "our DFT code", "energy_above_hull_meV_per_atom": 230, "magnetic_order": "ferromagnetic", "kind_of_order_is_decided_in_this_method": false}, "notes_on_the_results": {"notes": ["Within 1.5 eV of the Fermi level the density of states, per eV and atom and averaged over about 0.1 eV, is highest (1.84) at −0.80 eV. It stays above half of that from −1.13 to −0.23 eV. Within 1.5 eV of the Fermi level it is lowest (0.45) at +0.05 eV.", "The remaining notes are on the crystal's structure and ground state.", "The magnetic order is undecided, since the lowest states are too close to rank with confidence."]}, "run_times": {"this_property": ["Our DFT code, r²SCAN single point with density of states (4 atoms, 605 k-points, 3,600-point k-mesh for the density of states, spin-polarised): 2.3 min on 16 vCPUs (Intel Xeon)."]}}